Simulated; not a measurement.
{"formula": "AgZnInTe3", "space_group": "Cm", "property": "point defect", "of": {"defect": "Te vacancy", "site": ["Te", "2a", 0.4945, 0, 0.2489]}, "method": {"name": "r²SCAN+rVV10 supercell at one k-point, searched from several starting structures in PBEsol, corrected for its size, and set against HSE06's band edges", "program": "VASP 6.6.1, with our DFT code for the band edges and the permittivity, and pydefect 0.10.1 for the correction", "known_error": "Seven anion vacancies' levels were 0.6 eV from measured ones on average; formation energies were 0.5 eV off for Schottky and Frenkel pairs, nearly all in halides, and a like calculation of neutral oxygen vacancies was 0.8 eV off."}, "notes": ["Charges from +2 to 0 were calculated, in a supercell of 48 atoms whose images lie 10.9 Å apart. There, at one mean-value k-point, away from Γ, VASP relaxed nine defect structures with PBEsol, and then, with r²SCAN+rVV10, the best at each charge that the defect held. A relaxation stops, often at its first step in the second functional, once it is predicted to gain under 4 meV more in the first or 8 meV in the second, and that gain is counted. One that runs out of steps may have up to 50 meV left. The size correction (after Kumagai and Oba) uses a static permittivity of 11.3 to 12.0 by axis. Of three sites it is on the one that is lowest at a charge of +2, by 0.16 and 0.45 eV in PBEsol. Its other charges were started only there, and on another site its levels may differ.", "The remaining notes are on the crystal's structure and ground state.", "r²SCAN+rVV10 puts Cu's and Ag's filled d levels too high, so such a compound's gap is typically 0.6 to 1.1 eV too narrow, and can close.", "With spin–orbit coupling a gap in r²SCAN+rVV10 is usually too narrow, so it needn't be nearer the real one than the gap without."], "caution": "Some of these results are doubtful; see the notes after them.", "values": {"host_band_gap_eV": 1.02, "stable_charges": [2, 0], "further_charges_may_be_stable": true, "transition_levels": [{"charges": "+2/0", "above_valence_band_eV": 0.03, "below_conduction_band_eV": 0.99}], "formation_energy_with_fermi_level_at_valence_band_top_eV": {"+2": 1.91, "+1": 2.04, "0": 1.96}, "formation_energy_with_fermi_level_in_mid_gap_eV": 1.96, "growth_for_these_energies": {"favours_the_defect": "most", "chemical_potentials_from_elements_at_0_K_eV": {"Te": -0.36}, "in_equilibrium_with": ["the phases into which the crystal would decompose, in its place", "elemental Ag", "solid ZnTe from the Materials Project", "solid AgInTe₂ from the Materials Project", "solid ZnIn₂Te₄ from the Materials Project"]}, "opposite_growth": {"chemical_potentials_from_elements_at_0_K_eV": {"Te": 0.0}, "in_equilibrium_with": ["the phases into which the crystal would decompose, in its place", "elemental Te"], "adds_to_formation_energy_eV": 0.36}}, "structure": {"cell": {"a": 14.823, "b": 4.45, "c": 6.367, "beta": 115.52}, "sites": [["Ag", "2a", 0, 0, 0], ["Zn", "2a", 0.3389, 0, 0.3382], ["In", "2a", 0.6688, 0, 0.6552], ["Te", "2a", 0.1746, 0, 0.9364], ["Te", "2a", 0.4945, 0, 0.2489], ["Te", "2a", 0.8377, 0, 0.5656]], "relaxed_in": "r²SCAN+rVV10", "starting_structure": "a calculated one, made by putting other elements into a structure from the Materials Project or the Crystallography Open Database and relaxing it with the learned potential PET-OMat"}, "ground_state": {"method": "r²SCAN+rVV10", "program": "our DFT code", "energy_above_hull_meV_per_atom": 14, "magnetic_order": "none"}, "notes_on_the_results": {"notes": ["Aligned by the mean electrostatic potential, HSE06's valence-band top lies 0.27 eV below r²SCAN+rVV10's, and its conduction-band bottom 0.19 eV above r²SCAN+rVV10's, whose gap is 0.55 eV with the supercell's settings. These values leave out spin–orbit coupling, which narrows the ground state's gap by 0.12 eV. Unless it is said below, a deep level stays put while those edges move, so its depth changes by that edge's shift.", "The level (+2/0) takes more than one electron at once (negative U), and there the charge +1 lies 0.11 eV higher.", "At a charge of +2, one In atom nearby moves 1.0 Å away from the site, and then has 3 Te at 2.70 to 2.78 Å. At a charge of 0, one In atom nearby moves 1.1 Å towards the site, and then has 3 Te at 3.06 to 3.20 Å.", "These energies put the crystal 14 meV per atom above its competing phases of other formulas, which is within the functional's error, so it is taken as level with them, which narrows the chemical potentials' range or fixes them.", "No run was made at a negative charge, since the search stops where PBEsol shows no level of the defect's own for more electrons, so such a state isn't ruled out. That near the valence-band top, and at so high a charge, (+2/0) may not lie in the gap at all, given the error of the correction for the cell's size.", "The level (+2/0) lies inside r²SCAN's own valence band, and would leave the gap if it moved with that edge to HSE06's. Only the nearest neighbours are listed, so longer bonds may be left out."]}, "run_times": {"this_property": ["Our DFT code, r²SCAN single point, 2 runs (6 atoms): 9 s (48 k-points) and 20 s (192 k-points) on 4 vCPUs (AMD EPYC).", "Our DFT code, r²SCAN single point with band energies (6 atoms, 135 k-points, bands at 164 k-points): 15 s on 16 vCPUs (AMD EPYC).", "Our DFT code, r²SCAN single point with band energies, 2 runs (6 atoms, 135 k-points): 21 s (bands at 16 k-points) and 30 s (bands at 4 k-points) on 4 vCPUs (AMD EPYC).", "Our DFT code, HSE06 single point with band energies (6 atoms, 72 k-points, bands at 1 k-point): 72 s on 16 vCPUs (AMD EPYC).", "Our DFT code, HSE06 single point (6 atoms, 72 k-points): 63 s on 16 vCPUs (AMD EPYC).", "Our DFT code, r²SCAN DFPT Γ-point phonons, permittivity and Born charges with their ground state (6 atoms, 192 k-points, further k-points of its own for the field's response): 1.7 min on 16 vCPUs (AMD EPYC).", "pydefect, finite-size charge corrections, 8 runs: 2 to 3 s each on 4 vCPUs, summing to 19 s.", "Its runs, timed or not, include those on the perfect crystal, and any on an element, but not those behind its hull of competing phases."]}}